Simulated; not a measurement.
{"property": "hyperfine couplings of a paramagnetic defect, as ESR and ENDOR would see them", "host": "monoclinic HfO₂", "formula": "HfO2", "defect": "C on a site of O next to S on a site of O", "symbol": "C_O–S_O", "charge": -1, "spin_S": "1/2", "lies_on": "site 1 of O's 2 kinds (4 Hf at a mean 2.20 Å in the crystal) and site 2 of O's 2 kinds (3 Hf at a mean 2.08 Å in the crystal)", "method": "Every coupling is calculated by DFT, and not measured, in the plane-wave PAW program VASP 6.6.1 (a patched build), with the tensors as in Szász, Hornos, Marsman and Gali (Phys. Rev. B 88, 075202). Each is under its method's name: the screened hybrid HSE06; DD-PBE0, an unscreened hybrid with a share of 1/ε∞ = 0.22 of exact exchange (with ε∞ from r²SCAN in our DFT code); the meta-GGA r²SCAN; or the GGA PBEsol. With less exact exchange a trapped carrier tends to spread further. The cell has 144 sites, on r²SCAN's lattice from our DFT code, with the Γ point alone, a cutoff of 400 eV and the PAW files C, Hf_sv, O and S_GW. The starting structure and the spin came from an earlier search over sites, shapes and spins, in r²SCAN and HSE06 in our DFT code. HSE06 relaxed it at that spin, aiming at forces under 0.05 eV/Å. Each method was then made self-consistent at that one structure and spin, from HSE06's orbitals. The contact term includes VASP's perturbative term for the core's polarisation at C and O, which VASP finds with a GGA's potential in every method. It leaves out the frozen core's polarisation at Hf and S. No quadrupole coupling is given for Hf, as the field gradient there depends too much on the PAW file or on spin–orbit coupling. The calculation is scalar-relativistic, with no spin–orbit coupling, and so has no g shift and no orbital term. It has no vibrations either. Nuclear spins, moments and abundances are from EasySpin's table, after Stone (IAEA INDC(NDS)-0658 and 0650).", "lab_check": "For nuclei other than transition-metal guests' own, the method passed its check against 73 measured couplings of 45 centres: HSE06's median error in a coupling's size was 7%, with 65 within 30%. DD-PBE0's was 7%, r²SCAN's 10% and PBEsol's 19%. HSE06's median error in 16 measured quadrupole couplings' sizes was 8%, and 58 of 71 centres had the point group of their source's model. Signs weren't checked, and many of the measured values were read from abstracts or from others' tables. Another 8 measured centres have no finished calculation.", "known_error": "In tests in HSE06 on a few centres, the largest coupling of the atom with the most spin changed by up to 7% in a cell twice as large (5 centres, in SiC, AlN, Si₃N₄ and HfO₂), by up to 3% with a higher cutoff and finer grids (9 centres), and by under 1% when relaxed further (10). In the first two of those tests, weaker couplings changed by up to 11% and 6%. All of those were at the Γ point. For five more centres in smaller cells of InGaZnO₄, In₂O₃ and ZnO, three of them at a mean-value point, the higher cutoff and finer grids changed none by over 4%. In narrower gaps the spin reaches further, and the errors are larger: for Se⁺ in Si, in PBEsol, 512 sites on a mesh changed the nearest Si's coupling by about 20%, and a weaker one by over a factor of two. Each PAW file was tested on a few small radicals or free ions, against all-electron X2C in PySCF in the same functional, with the coupling's operator by our own code. Each isotope below has VASP's error in a for the worst test with s-like spin, and for the worst with pure p or d spin, whose a comes from polarisation alone, where there was such a test. Those errors are percentages of the all-electron HSE06 value, and a positive one lies on the side away from zero. With p or d spin, much of r²SCAN's and PBEsol's difference from HSE06 in a is this error in the core's treatment, so b and the atoms' spins compare the functionals more fairly. The field gradients weren't tested in that way. Quadrupole couplings of B, Zn, Ga, Ge and In may be somewhat off. Searching 61 defects again, with three times the random moves, found a lower state at 7 of their 183 stable charges (4%).", "definitions": "Couplings are for H = S·A·I, with the state's whole spin S, and include the sign of the isotope's magnetic moment. The isotropic part a is the contact term. The axial part b is half of the dipolar principal value of largest size, so an axial tensor has a + 2b along its axis and a − b across it. At g = 2, 28.0 MHz splits a line by 1 mT. Vzz is the electric field gradient's principal value of largest size, and η is |Vxx − Vyy|/|Vzz|. In the methods other than HSE06, b and Vzz are from the principal values whose axes lie nearest to HSE06's. An atom's spin is the net spin, in electrons, of all the space that is nearer to it than to any other atom, so a vacancy's is shared among its neighbours. The parts by angular momentum are those within its PAW sphere, which misses much of a diffuse orbital and can take in some of a neighbour's. Places are in Å from the defect's middle. They and the axes are in the Cartesian frame of the primitive cell below. A small v is a vacancy.", "notes": ["In the search this charge was never the lowest, at any Fermi level in the gap, so it would be seen only out of equilibrium, as after light or irradiation."], "structure_in_HSE06": {"in_words": "One S lies 0.67 Å from a 3-fold site of O, with 4 Hf at 2.37 to 3.02 Å, 1 C at 2.39 Å and 6 O at 2.70 to 2.99 Å. One C lies on a 4-fold site of O, with 4 Hf at 2.17 to 2.26 Å, 1 S at 2.39 Å and 3 O at 2.70 to 2.77 Å. Those two atoms are 2.39 Å apart.", "atoms_as_element_x_y_z_spin": ["S 0.90 -0.42 0.66 0.21", "C -0.90 0.42 -0.66 0.50", "Hf 0.51 -0.77 -1.82 0.02", "Hf -1.67 1.87 -2.09 0.09", "Hf -2.03 -1.10 0.46 0.00", "Hf -0.10 1.70 1.02 0.04", "Hf 3.16 -1.26 0.48 0.04", "O -0.61 3.09 -0.45 0.00", "O 1.96 -2.87 1.12 0.01", "O -0.61 0.30 -3.40 0.01", "O -1.59 0.37 2.01 0.00", "O 0.68 1.01 3.02 0.00", "O -0.59 -2.43 -0.56 0.00", "O 2.31 -1.80 -1.40 0.01", "O -1.01 -2.21 2.11 0.00"]}, "spin_on_all_atoms_by_element": {"HSE06": {"C": 0.5, "Hf": 0.19, "O": 0.1, "S": 0.21}, "DD-PBE0": {"C": 0.5, "Hf": 0.19, "O": 0.1, "S": 0.21}, "r²SCAN": {"C": 0.49, "Hf": 0.19, "O": 0.1, "S": 0.21}, "PBEsol": {"C": 0.45, "Hf": 0.2, "O": 0.12, "S": 0.23}}, "isotopes": {"¹³C": {"I": "1/2", "γ/2π_MHz/T": 10.708, "natural_abundance_percent": 1.07, "tests_on_radicals": {"with s-like spin": {"all_electron_a_in_HSE06_MHz": 288, "VASP's_error_percent": {"HSE06": 1, "r²SCAN": 9, "PBEsol": 5}}, "with pure p spin": {"all_electron_a_in_HSE06_MHz": 83.2, "VASP's_error_percent": {"HSE06": 5, "r²SCAN": 40, "PBEsol": 19}}, "VASP's_error_in_b_in_HSE06_percent": 3}}, "³³S": {"I": "3/2", "γ/2π_MHz/T": 3.272, "Q_barn": -0.0678, "natural_abundance_percent": 0.76, "tests_on_radicals": {"with s-like spin": {"all_electron_a_in_HSE06_MHz": 230, "VASP's_error_percent": {"HSE06": 1, "r²SCAN": -3, "PBEsol": 3}}, "with pure p spin": {"all_electron_a_in_HSE06_MHz": 34.3, "VASP's_error_percent": {"HSE06": -1, "r²SCAN": -18, "PBEsol": 18}}, "VASP's_error_in_b_in_HSE06_percent": 0}}, "¹⁷⁷Hf": {"I": "7/2", "γ/2π_MHz/T": 1.728, "Q_barn": 3.37, "natural_abundance_percent": 18.6, "tests_on_radicals": {"with pure d spin": "none", "with s-like spin": {"all_electron_a_in_HSE06_MHz": 511, "VASP's_error_percent": {"HSE06": 10, "r²SCAN": 10, "PBEsol": 12}}, "VASP's_error_in_b_in_HSE06_percent": -7}}, "¹⁷O": {"I": "5/2", "γ/2π_MHz/T": -5.774, "Q_barn": -0.0256, "natural_abundance_percent": 0.038, "tests_on_radicals": {"with s-like spin": {"all_electron_a_in_HSE06_MHz": -275, "VASP's_error_percent": {"HSE06": 3, "r²SCAN": 15, "PBEsol": 6}}, "with pure p spin": {"all_electron_a_in_HSE06_MHz": -58.8, "VASP's_error_percent": {"HSE06": 5, "r²SCAN": 69, "PBEsol": 19}}, "VASP's_error_in_b_in_HSE06_percent": 2}}}, "about_the_shells": "No symmetry was imposed on the runs. The approximate point group has those of the crystal's operations that keep the nearby atoms within 0.07 Å (0.2 Å in a flexible network, if its bonds match), and the main spins and their couplings within 15%, in HSE06 or on a mesh if one was run. Spins and tensors are averaged over it, since the supercell and its k-point often have less symmetry than the defect. Where they split like nuclei by more than that, the group found is too low. A shell is the nuclei of one element that lie about as far from the defect's middle and whose principal values match within about 5% of the largest, by symmetry or by chance. Its values are their mean, and its place, neighbours and axis are those of one of them. Only the defect's own atoms, those with the most spin and the most strongly coupled are given, and none that lies nearly as close to the defect's image in the next cell. The values are for one frozen structure, whose spin can be gathered on fewer atoms than ESR finds. A real centre that hops or tunnels between like distortions shows their average, and one on another of the host's sites may differ.", "approximate_point_group": "C1", "shells": [{"nucleus": "¹³C", "count": 1, "role": "the defect's own and the one with the most spin in HSE06", "place_Å": "-0.90 0.42 -0.66", "neighbours": "4 Hf at 2.17 to 2.26 Å and 1 S at 2.39 Å", "spin_on_each_atom": {"HSE06": 0.501, "DD-PBE0": 0.497, "r²SCAN": 0.494, "PBEsol": 0.448}, "spin_in_its_sphere_in_HSE06": {"s": 0.015, "p": 0.26}, "isotropic_a_MHz": {"HSE06": 46.9, "DD-PBE0": 46.3, "r²SCAN": 83.2, "PBEsol": 47.2}, "core's_part_of_a_in_HSE06_MHz": -52.6, "axial_b_MHz": {"HSE06": 45.4, "DD-PBE0": 45.1, "r²SCAN": 46.9, "PBEsol": 39.8}, "principal_values_in_HSE06_MHz": [138, 1.68, 1.13], "axis_of_b_in_HSE06": "0.72 -0.34 0.61"}, {"nucleus": "³³S", "count": 1, "role": "the defect's own", "place_Å": "0.90 -0.42 0.66", "from_the_nearest_atom_with_the_most_spin_Å": 2.39, "neighbours": "4 Hf at 2.37 to 3.02 Å, 1 C at 2.39 Å and 1 O at 2.70 Å", "spin_on_each_atom": {"HSE06": 0.209, "DD-PBE0": 0.211, "r²SCAN": 0.208, "PBEsol": 0.227}, "spin_in_its_sphere_in_HSE06": {"s": 0.013, "p": 0.117, "d": 0.013}, "isotropic_a_MHz": {"HSE06": 56.3, "DD-PBE0": 55.3, "r²SCAN": 63.8, "PBEsol": 51.3}, "axial_b_MHz": {"HSE06": 19.7, "DD-PBE0": 19.9, "r²SCAN": 19.2, "PBEsol": 21.4}, "principal_values_in_HSE06_MHz": [95.7, 36.8, 36.3], "axis_of_b_in_HSE06": "0.77 -0.17 0.61", "quadrupole_coupling_eQVzz/h_MHz": {"HSE06": 12.1, "DD-PBE0": 12.2, "r²SCAN": 11.8, "PBEsol": 12.6}, "η_in_HSE06": 0.98}, {"nucleus": "¹⁷⁷Hf", "count": 1, "place_Å": "-1.67 1.87 -2.09", "from_the_nearest_atom_with_the_most_spin_Å": 2.17, "neighbours": "6 O at 2.08 to 2.31 Å and 1 C at 2.17 Å", "spin_on_each_atom": {"HSE06": 0.092, "DD-PBE0": 0.091, "r²SCAN": 0.092, "PBEsol": 0.087}, "spin_in_its_sphere_in_HSE06": {"s": 0.005, "p": 0.008, "d": 0.074}, "isotropic_a_MHz": {"HSE06": 187, "DD-PBE0": 186, "r²SCAN": 182, "PBEsol": 165}, "axial_b_MHz": {"HSE06": 14.3, "DD-PBE0": 14.3, "r²SCAN": 14.0, "PBEsol": 13.8}, "principal_values_in_HSE06_MHz": [216, 173, 172], "axis_of_b_in_HSE06": "0.10 -0.70 0.71"}, {"nucleus": "¹⁷⁷Hf", "count": 1, "place_Å": "3.16 -1.26 0.48", "from_the_nearest_atom_with_the_most_spin_Å": 4.55, "neighbours": "6 O at 2.09 to 2.21 Å and 1 S at 2.42 Å", "spin_on_each_atom": {"HSE06": 0.039, "DD-PBE0": 0.039, "r²SCAN": 0.04, "PBEsol": 0.043}, "spin_in_its_sphere_in_HSE06": {"s": 0.002, "p": 0.003, "d": 0.022}, "isotropic_a_MHz": {"HSE06": 71.9, "DD-PBE0": 72.5, "r²SCAN": 71.5, "PBEsol": 74.8}, "axial_b_MHz": {"HSE06": 5.39, "DD-PBE0": 5.48, "r²SCAN": 5.3, "PBEsol": 5.95}, "principal_values_in_HSE06_MHz": [82.7, 67.3, 65.7], "axis_of_b_in_HSE06": "0.86 -0.41 -0.30"}, {"nucleus": "¹⁷⁷Hf", "count": 1, "place_Å": "0.51 -0.77 -1.82", "from_the_nearest_atom_with_the_most_spin_Å": 2.17, "neighbours": "5 O at 2.04 to 2.35 Å, 1 C at 2.17 Å and 1 S at 2.54 Å", "spin_on_each_atom": {"HSE06": 0.021, "DD-PBE0": 0.021, "r²SCAN": 0.02, "PBEsol": 0.022}, "spin_in_its_sphere_in_HSE06": {"p": 0.001, "d": 0.019}, "isotropic_a_MHz": {"HSE06": -16.6, "DD-PBE0": -16.3, "r²SCAN": -16.0, "PBEsol": -14.6}, "axial_b_MHz": {"HSE06": 1.62, "DD-PBE0": 1.65, "r²SCAN": 1.43, "PBEsol": 1.92}, "principal_values_in_HSE06_MHz": [-19.6, -16.9, -13.4]}, {"nucleus": "¹⁷O", "count": 1, "place_Å": "-2.43 2.50 -4.04", "from_the_nearest_atom_with_the_most_spin_Å": 4.25, "neighbours": "3 Hf at 2.02 to 2.18 Å", "spin_on_each_atom": {"HSE06": 0.011, "DD-PBE0": 0.011, "r²SCAN": 0.013, "PBEsol": 0.013}, "spin_in_its_sphere_in_HSE06": {"s": 0.001, "p": 0.009}, "isotropic_a_MHz": {"HSE06": -5.48, "DD-PBE0": -5.41, "r²SCAN": -6.23, "PBEsol": -4.84}, "core's_part_of_a_in_HSE06_MHz": 1.44, "axial_b_MHz": {"HSE06": -1.91, "DD-PBE0": -1.92, "r²SCAN": -2.14, "PBEsol": -2.13}, "principal_values_in_HSE06_MHz": [-9.3, -3.6, -3.55], "axis_of_b_in_HSE06": "0.42 -0.03 0.91", "quadrupole_coupling_eQVzz/h_MHz": {"HSE06": 0.68, "DD-PBE0": 0.64, "r²SCAN": 0.5, "PBEsol": 0.45}, "η_in_HSE06": 0.79}, {"nucleus": "¹⁷⁷Hf", "count": 1, "place_Å": "-2.03 -1.10 0.46", "from_the_nearest_atom_with_the_most_spin_Å": 2.2, "neighbours": "6 O at 2.10 to 2.23 Å, 1 C at 2.20 Å and 1 S at 3.02 Å", "spin_on_each_atom": {"HSE06": 0.001, "DD-PBE0": 0.002, "r²SCAN": 0.001, "PBEsol": 0.005}, "isotropic_a_MHz": {"HSE06": -7.66, "DD-PBE0": -7.26, "r²SCAN": -9.14, "PBEsol": -3.47}, "axial_b_MHz": {"HSE06": 0.93, "DD-PBE0": 0.95, "r²SCAN": 0.94, "PBEsol": 1.05}, "principal_values_in_HSE06_MHz": [-8.89, -8.29, -5.81], "axis_of_b_in_HSE06": "0.95 0.29 -0.09"}, {"nucleus": "¹⁷O", "count": 1, "place_Å": "-0.61 0.30 -3.40", "from_the_nearest_atom_with_the_most_spin_Å": 2.76, "neighbours": "4 Hf at 2.12 to 2.31 Å", "spin_on_each_atom": {"HSE06": 0.01, "DD-PBE0": 0.011, "r²SCAN": 0.011, "PBEsol": 0.013}, "spin_in_its_sphere_in_HSE06": {"s": 0.001, "p": 0.009}, "isotropic_a_MHz": {"HSE06": -4.9, "DD-PBE0": -4.87, "r²SCAN": -5.37, "PBEsol": -4.71}, "core's_part_of_a_in_HSE06_MHz": 1.43, "axial_b_MHz": {"HSE06": -1.94, "DD-PBE0": -1.96, "r²SCAN": -2.1, "PBEsol": -2.18}, "principal_values_in_HSE06_MHz": [-8.79, -3.13, -2.79], "axis_of_b_in_HSE06": "0.10 -0.57 0.82", "quadrupole_coupling_eQVzz/h_MHz": {"HSE06": -0.87, "DD-PBE0": -0.87, "r²SCAN": -0.9, "PBEsol": -0.89}, "η_in_HSE06": 0.88}], "agreement_between_methods": {"about": "Each is against HSE06. The overlap is 1 − Σ|s − s′|/Σ(|s| + |s′|) over all atoms, and is 1 where their spins are the same. The counts and the mean are over the shells above that have a principal value of 5 MHz or more in HSE06, and the mean is of the changes' sizes, in the principal value whose axis lies nearest to that of HSE06's largest. DD-PBE0 has nearly HSE06's share of exact exchange in this host, so their agreement is little test.", "DD-PBE0": {"overlap_of_the_atoms'_spins": 1.0, "shells_with_the_same_sign_of_a": "8 of 8", "same_strongest_shell": true, "mean_change_in_the_largest_principal_value_percent": 1}, "r²SCAN": {"overlap_of_the_atoms'_spins": 0.99, "shells_with_the_same_sign_of_a": "8 of 8", "same_strongest_shell": true, "mean_change_in_the_largest_principal_value_percent": 11}, "PBEsol": {"overlap_of_the_atoms'_spins": 0.94, "shells_with_the_same_sign_of_a": "8 of 8", "same_strongest_shell": true, "mean_change_in_the_largest_principal_value_percent": 11}}, "host_crystal": {"space_group": "P2_1/c", "primitive_cell_Å": ["5.1136 0.0000 -0.0068", "0.0000 5.1816 0.0000", "-0.8647 0.0000 5.2237"], "supercell_matrix": [[-1, 2, -1], [1, 2, 1], [2, -1, -1]], "nearest_image_Å": 12.4}, "run_times": ["a rough start in PBEsol or PBEsol+U, an HSE06 relaxation, and the couplings in HSE06 and then in the three other methods, in VASP (144 atoms): 6,484 s on 16 vCPUs (Intel Xeon)."]}